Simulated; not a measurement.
{"formula": "LiFeF3", "space_group": "P2_1/m", "property": "relaxed structure and formation energy", "method": {"name": "r²SCAN+U (U = 2.5 eV on Fe)", "program": "dft", "known_error": "On oxides and halides with a U in our tests, it missed measured formation enthalpies by 0.03 eV per atom and volumes by 1% on average. Its competing phases and elements may have used any of our builds. Put on one zero, their energies agreed within 0.13 meV per atom in nine of ten, but about one magnetic run in fifty ended in another state."}, "notes": ["A learned potential took the relaxation's first steps, and DFT finished it. No distortion of lower symmetry was looked for, except any that an order of spins or orbitals brings, so the crystal may be unstable against one.", "The hull is built from a list of measured and predicted phases of these elements, in the same method. Most of those were relaxed by a learned potential and then loosely by DFT, which in a few left the potential's cell as it was.", "The energies of the metals with a U, and of O₂, F₂ and Cl₂, each have a shift that is fitted to measured formation enthalpies.", "In our tests on fluorides of Cr and Co, the method favoured the metal's higher valence by about 0.2 eV per metal atom, which bears on the energy above the hull.", "A label such as F1 counts that element's sites, in the structure's order.", "The formation energy is relative to bcc Li, Fe's fitted energy and F₂'s fitted energy.", "In our tests on five chlorides and bromides, the gap in r²SCAN with a U was up to 1.5 eV too narrow. We have tested no fluoride, whose gap may be several eV too narrow.", "r²SCAN+U can choose the wrong magnetic order, or give one to a crystal that really has none."], "caution": "Some of these results are doubtful; see the notes after them.", "values": {"formation_energy_eV_per_atom": -2.751, "energy_above_hull_meV_per_atom": 44, "band_gap_eV": 3.02, "gap_is_direct": true, "least_direct_gap_eV": 3.02, "density_g_per_cm3": 3.55, "volume_Å3_per_atom": 11.19, "magnetic_order": "antiferromagnetic", "kind_of_order_is_decided_in_this_method": true, "net_moment_μB_per_formula_unit": 0.0, "dimensions_of_bonding": 3, "is_polar": false, "nearest_neighbours_Å": {"Li–F": 1.9, "Fe–F": 2.0}, "neighbours": {"Li": "6 F (2 at 1.90, 2 at 1.93 and 2 at 2.57 Å)", "Fe": "6 F (2 at 2.00, 2 at 2.10 and 2 at 2.16 Å) [FeF₆ octahedron, angles 79 to 101°]", "F1": "2 Li at 1.93 Å (110° apart) and 2 Fe at 2.16 Å", "F2": "2 Li at 1.90 and 2.57 Å and 2 Fe at 2.00 and 2.10 Å"}, "shortest_distances_of_other_pairs_Å": {"Li–Li": 3.17, "Fe–Fe": 3.17, "Li–Fe": 3.3}, "lowest_mixture_of_other_formulas": [{"formula": "FeF2", "space_group": "P4_2/mnm", "share_of_atoms": 0.6, "formation_energy_eV_per_atom": -2.537, "structure_is_from": "the Materials Project"}, {"formula": "LiF", "space_group": "Fm-3m", "share_of_atoms": 0.4, "formation_energy_eV_per_atom": -3.182, "structure_is_from": "the Materials Project"}], "energy_above_that_mixture_meV_per_atom": 44}, "structure": {"cell": {"a": 3.168, "b": 7.307, "c": 4.835, "beta": 90.69}, "sites": [["Li", "2e", 0.4968, 0.25, 0.5318], ["Fe", "2a", 0, 0, 0], ["F", "2e", 1.0028, 0.25, 0.7599], ["F", "4f", 0.4836, 0.0694, 0.248]], "relaxed_in": "r²SCAN+U (U = 2.5 eV on Fe)", "before_relaxation": {"source": "a calculated one from the Materials Project", "space_group": "P2_1/m", "cell": {"a": 3.205, "b": 7.408, "c": 4.945, "beta": 90.06}, "sites": [["Li", "2e", 0.496, 0.25, 0.5322], ["Fe", "2a", 0, 0, 0], ["F", "2e", 0.9974, 0.25, 0.7687], ["F", "4f", 0.4842, 0.0674, 0.2438]]}}, "notes_on_the_results": {"notes": ["Through its 6 F, Li shares edges with 2 Li and 4 Fe, and corners with 2 Li (Li–F–Li 110°) and 4 Fe. Through its 6 F, Fe shares edges with 4 Li and 2 Fe, and corners with 4 Li and 2 Fe (Fe–F–Fe 115°).", "Another structure of this formula, one from the Materials Project in space group Cmc2_1, lies 20 meV per atom below the crystal. That structure has a formation energy of −2.771 eV per atom and 11.1 Å³ per atom, and is listed with 10 atoms in its primitive cell. On its own mesh of k-points, that structure's gap is 3.3 eV in r²SCAN+U (a full calculation may find another magnetic order, and a gap that differs by about 1 eV).", "Occupations of the d shells' natural orbitals, out of 1 for each spin, with U = 2.5 eV on Fe: Fe, majority 1.00 × 4, 0.99 and minority 0.99, 0.10, 0.06, 0.03, 0.02.", "The electrons with a U may settle in several states, and this is the lowest that a search found in this cell.", "The band gap is direct, at Γ. The valence bands are as high at the zone-boundary point k = (0, 0, 0.5), to within 0.01 eV. Here k is in the reciprocal axes of the conventional cell."]}, "run_times": {"relaxation_and_ground_state": ["The learned potential PET-OMat, first guess at the structure, which DFT may not use (10 atoms): 9 s on 4 vCPUs (AMD EPYC).", "r²SCAN+U single point, 22 runs: from 7 s (10 atoms, 84 k-points, light settings) to 34 s (20 atoms, 42 k-points, spin-polarised, light settings) on 4 vCPUs (Intel Xeon), summing to 7.3 min.", "r²SCAN+U single point (40 atoms, 24 k-points, spin-polarised, light settings): 14 s on 16 vCPUs (Intel Xeon).", "r²SCAN+U search for the lowest filling of the orbitals, 2 runs (10 atoms, 24 k-points, spin-polarised, light settings): 14 to 67 s each on 4 vCPUs (Intel Xeon).", "r²SCAN+U relaxation, 3 runs (10 atoms, spin-polarised): from 17 s (336 k-points, 2 steps) to 39 s (84 k-points, 8 steps) on 16 vCPUs (Intel Xeon), summing to 83 s.", "r²SCAN+U single point with band energies, 2 runs (10 atoms, 336 k-points, spin-polarised): 13 s (bands at 248 k-points) and 13 s (bands at 14 k-points) on 16 vCPUs (Intel Xeon).", "Together these used 68 vCPU-minutes."]}}